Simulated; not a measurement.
{"pair": "V–Ru", "atomic_numbers": [23, 44], "series": ["Short-range repulsion between V and another atom", "Short-range repulsion between Ru and another atom"], "about": "The energy of two neutral atoms as they're pushed together, over that of the separate atoms in the same method. It sets how an ion scatters and slows in plasma etching, sputtering and implantation. Each value is that of the lowest electronic state found with the nuclei at rest. A real collision can be too fast to stay in that state, and can eject electrons, and in a solid the neighbours change the last few eV.", "method": "All-electron calculations in PySCF, spin-unrestricted, with scalar relativity (spin-free X2C), Gaussian nuclei, density fitting and no spin–orbit coupling. The basis is Dyall's uncontracted all-electron triple-zeta one, to which we added even-tempered diffuse functions, and d and f functions in its gaps. It has no counterpoise correction. Of the functionals, r²SCAN is the main one, and only ωB97M-V has a term for dispersion.", "search": "At each distance r²SCAN searched the spins and the numbers of filled σ, π, δ and φ orbitals, in the like double-zeta basis, with real orbitals and the symmetry C2v. It moved one electron at a time, tried the neighbouring distances' configurations and orbitals, and tried opposite spins on the two atoms. The other methods ranked up to twelve of its configurations within 2 eV of its lowest, in that basis. Its own lowest few and each of theirs were then run in the triple-zeta basis, where each method gives its lowest. They all start from r²SCAN's orbitals, so they can miss a state that it puts higher or lacks, as where Hartree–Fock would part the two spins further, or slide into another of the same symmetry. No solution's stability was tested, so one may be a saddle point, and too high. For each free atom, up to eight within 2 eV were run in every method. A d-block atom was also run from every high-spin filling of its s and d orbitals, and of their hybrids. Under about 100 eV, Hartree–Fock then made a like search of its own for the pair, and gives the lower of its two results. MP2 and CCSD(T) weren't run on that search's states.", "correlated_methods": "CCSD(T) is unrestricted MP2 in the triple-zeta basis, plus the difference between CCSD(T) and MP2 in the double-zeta one, without its highest empty orbitals. For the pair it's the lowest over the configurations that are lowest in r²SCAN, ωB97M-V or MP2. A run with an amplitude over 0.6 has broken down, and isn't counted, for the pair or for an atom. CCSD(T) also needs the same Hartree–Fock determinant in both bases. So under 100 eV it isn't given where a jump in the difference between their MP2 correlation energies suggests otherwise, as at about 0.2% of points. MP2 and CCSD(T) correlate the outer 29 of the 67 electrons, and are given only at distances where a gap still lies between those and the rest. In MP2 tests of four heavy pairs that freeze shallow shells, that raised the repulsion by up to 4% at 20 to 110 eV, and by up to 16% at a few eV.", "formulas": "ZBL, Kr–C and Molière aren't calculations of this pair. They're the general screened Coulomb formulas that simulators of sputtering and implantation use, with the last two on Firsov's screening length, as in SDTrimSP's manual (Mutzke et al., report IPP 2019-02).", "numerical_checks": "A sample of 89 pairs was searched again, about twice as widely. Atoms with open d shells are the hardest to search, and there is one such atom in 39 of those pairs, and two in 14. Of the sample's 1845 distances, the second search was over 0.05 eV lower at 5 (at worst by 0.08 eV, for Mg–La at 2.2 Å, or 4% of its energy of 2.11 eV), and the first at 4 (at worst by 0.12 eV, for Br–Zr at 2 Å, or 7.1% of its energy of -1.67 eV). At 24 test geometries of 12 pairs, a much finer grid, exact integrals on the same density, and dropping fewer nearly dependent functions each moved r²SCAN's repulsion by at most 0.004 eV, and at most 0.7%.", "lab_check": "This sort of pair hasn't been checked against measurements, which we have only for pairs of noble gases. Pairs of noble gases missed our check against 26 curves of 14 pairs, which were fitted to the scattering of fast beams between 1954 and 1974, and mostly come from one review (Leonas, Sov. Phys. Usp. 15, 266 (1973)). At the middles of those curves, from 0.4 to 78 eV, r²SCAN's closest approach is off by a mean 5.4% (the mark was 5%, the signed mean is +3.7% and the worst 13%), CCSD(T)'s by 5.4% and the ZBL formula's by 9.7%. In its changes between pairs, of a mean 0.61 Å, r²SCAN is off by 21% (the mark was a third), with the right sign in 219 of the 222 over 0.1 Å.", "doubts": ["CCSD(T) puts the free V atom's configuration that is lowest in r²SCAN 0.3 eV over another. So the two methods' curves end in unlike atoms, and r²SCAN's last few eV are less sure, as are the formulas' errors against them.", "Some of these results are doubtful; see the notes after them."], "free_atoms_in_r²SCAN": {"V": {"spin": 5, "highest_filled_level_eV": -2.8, "spin_in_other_methods": {"ωB97M-V": 3, "Hartree–Fock": 3, "CCSD(T)": 3}}, "Ru": {"spin": 4, "highest_filled_level_eV": -4.29}}, "energies_eV": [{"distance_Å": 0.25, "r²SCAN": 10365.5, "LDA": 10341.1, "PBE0": 10359.7, "ωB97M-V": 10364.6, "Hartree–Fock": 10375.6, "ZBL": 10485.5, "Kr–C": 10277.5, "Molière": 10299.6}, {"distance_Å": 0.3, "r²SCAN": 6836.3, "LDA": 6815.8, "PBE0": 6832.1, "ωB97M-V": 6835.8, "Hartree–Fock": 6848.3, "MP2": 6842.5, "CCSD(T)": 6844.0, "ZBL": 6791.2, "Kr–C": 6698.3, "Molière": 6956.1}, {"distance_Å": 0.35, "r²SCAN": 4567.3, "LDA": 4550.9, "PBE0": 4564.5, "ωB97M-V": 4567.0, "Hartree–Fock": 4577.5, "MP2": 4570.3, "CCSD(T)": 4572.2, "ZBL": 4591.6, "Kr–C": 4546.5, "Molière": 4916.2}, {"distance_Å": 0.4, "r²SCAN": 3184.3, "LDA": 3170.7, "PBE0": 3182.6, "ωB97M-V": 3184.4, "Hartree–Fock": 3194.2, "MP2": 3185.9, "CCSD(T)": 3188.5, "ZBL": 3210.5, "Kr–C": 3183.3, "Molière": 3587.1}, {"distance_Å": 0.45, "r²SCAN": 2287.6, "LDA": 2275.7, "PBE0": 2286.1, "ωB97M-V": 2287.7, "Hartree–Fock": 2296.7, "MP2": 2288.9, "CCSD(T)": 2291.0, "ZBL": 2306.3, "Kr–C": 2285.1, "Molière": 2678.2}, {"distance_Å": 0.5, "r²SCAN": 1679.6, "LDA": 1669.0, "PBE0": 1678.0, "ωB97M-V": 1679.6, "Hartree–Fock": 1686.5, "MP2": 1680.7, "CCSD(T)": 1682.4, "ZBL": 1693.7, "Kr–C": 1674.6, "Molière": 2033.8}, {"distance_Å": 0.6, "r²SCAN": 952.7, "LDA": 944.9, "PBE0": 951.9, "ωB97M-V": 953.2, "Hartree–Fock": 959.6, "MP2": 953.6, "CCSD(T)": 955.3, "ZBL": 962.0, "Kr–C": 945.4, "Molière": 1215.6}, {"distance_Å": 0.7, "r²SCAN": 526.5, "LDA": 520.0, "PBE0": 525.5, "ωB97M-V": 526.1, "Hartree–Fock": 531.9, "MP2": 524.9, "CCSD(T)": 527.0, "ZBL": 575.8, "Kr–C": 562.1, "Molière": 750.8}, {"distance_Å": 0.8, "r²SCAN": 292.3, "LDA": 287.2, "PBE0": 291.7, "ωB97M-V": 292.1, "Hartree–Fock": 297.6, "MP2": 290.3, "CCSD(T)": 292.6, "ZBL": 358.2, "Kr–C": 347.5, "Molière": 474.2}, {"distance_Å": 0.9, "r²SCAN": 166.5, "LDA": 162.2, "PBE0": 166.2, "ωB97M-V": 166.4, "Hartree–Fock": 172.3, "MP2": 164.1, "CCSD(T)": 166.7, "ZBL": 229.7, "Kr–C": 221.3, "Molière": 304.5}, {"distance_Å": 1.0, "r²SCAN": 96.06, "LDA": 92.17, "PBE0": 96.03, "ωB97M-V": 96.21, "Hartree–Fock": 102.7, "MP2": 93.25, "CCSD(T)": 96.23, "ZBL": 150.9, "Kr–C": 144.1, "Molière": 198.0}, {"distance_Å": 1.1, "r²SCAN": 54.87, "LDA": 51.16, "PBE0": 55.04, "ωB97M-V": 55.18, "Hartree–Fock": 62.21, "MP2": 51.41, "CCSD(T)": 54.93, "ZBL": 101.3, "Kr–C": 95.41, "Molière": 130.0}, {"distance_Å": 1.2, "r²SCAN": 30.13, "LDA": 26.39, "PBE0": 30.49, "ωB97M-V": 30.58, "Hartree–Fock": 38.15, "MP2": 25.57, "CCSD(T)": 29.98, "ZBL": 69.26, "Kr–C": 64.03, "Molière": 86.14}, {"distance_Å": 1.3, "r²SCAN": 14.89, "LDA": 11.23, "PBE0": 15.36, "ωB97M-V": 15.53, "Hartree–Fock": 23.0, "MP2": 9.635, "CCSD(T)": 14.83, "ZBL": 48.16, "Kr–C": 43.41, "Molière": 57.45}, {"distance_Å": 1.4, "r²SCAN": 5.816, "LDA": 2.274, "PBE0": 6.341, "ωB97M-V": 6.508, "Hartree–Fock": 14.23, "MP2": 0.15, "CCSD(T)": 5.776, "ZBL": 34.0, "Kr–C": 29.68, "Molière": 38.55}, {"distance_Å": 1.5, "r²SCAN": 0.628, "LDA": -2.781, "PBE0": 1.299, "ωB97M-V": 1.47, "Hartree–Fock": 9.44, "MP2": -5.119, "ZBL": 24.35, "Kr–C": 20.43, "Molière": 26.0}, {"distance_Å": 1.6, "r²SCAN": -2.1, "LDA": -5.434, "PBE0": -1.311, "ωB97M-V": -1.132, "Hartree–Fock": 6.466, "MP2": -7.82, "CCSD(T)": -2.176, "ZBL": 17.66, "Kr–C": 14.14, "Molière": 17.61}, {"distance_Å": 1.8, "r²SCAN": -3.742, "LDA": -6.941, "PBE0": -2.812, "ωB97M-V": -2.572, "Hartree–Fock": 3.242, "MP2": -3.761, "CCSD(T)": -3.762, "ZBL": 9.624, "Kr–C": 6.866, "Molière": 8.175}], "closest_approach": {"about": "The turning point of a head-on collision with that energy in the centre-of-mass frame, by interpolating each method's energies.", "values": [{"energy_eV": 1, "distance_Å": {"r²SCAN": 1.49, "LDA": 1.42, "PBE0": 1.509, "ωB97M-V": 1.514, "MP2": 1.388, "CCSD(T)": 1.485, "ZBL": 2.665, "Kr–C": 2.351, "Molière": 2.363}, "formulas'_errors_in_%_of_r²SCAN's_distance": {"ZBL": 78.8, "Kr–C": 57.7, "Molière": 58.6}, "of_the_methods_but_Hartree–Fock": {"spread_in_%_of_r²SCAN's_distance": 8.4, "against_ZBL": "all stop the atoms closer together"}}, {"energy_eV": 3, "distance_Å": {"r²SCAN": 1.447, "LDA": 1.389, "PBE0": 1.459, "ωB97M-V": 1.462, "MP2": 1.363, "CCSD(T)": 1.445, "ZBL": 2.223, "Kr–C": 2.034, "Molière": 2.066}, "formulas'_errors_in_%_of_r²SCAN's_distance": {"ZBL": 53.7, "Kr–C": 40.6, "Molière": 42.8}, "of_the_methods_but_Hartree–Fock": {"spread_in_%_of_r²SCAN's_distance": 6.8, "against_ZBL": "all stop the atoms closer together"}}, {"energy_eV": 10, "distance_Å": {"r²SCAN": 1.347, "LDA": 1.311, "PBE0": 1.353, "ωB97M-V": 1.354, "Hartree–Fock": 1.485, "MP2": 1.297, "CCSD(T)": 1.346, "ZBL": 1.787, "Kr–C": 1.695, "Molière": 1.747}, "formulas'_errors_in_%_of_r²SCAN's_distance": {"ZBL": 32.6, "Kr–C": 25.9, "Molière": 29.7}, "of_the_methods_but_Hartree–Fock": {"spread_in_%_of_r²SCAN's_distance": 4.3, "against_ZBL": "all stop the atoms closer together"}}, {"energy_eV": 30, "distance_Å": {"r²SCAN": 1.201, "LDA": 1.182, "PBE0": 1.203, "ωB97M-V": 1.203, "Hartree–Fock": 1.247, "MP2": 1.179, "CCSD(T)": 1.2, "ZBL": 1.437, "Kr–C": 1.397, "Molière": 1.464}, "formulas'_errors_in_%_of_r²SCAN's_distance": {"ZBL": 19.7, "Kr–C": 16.4, "Molière": 21.9}, "of_the_methods_but_Hartree–Fock": {"spread_in_%_of_r²SCAN's_distance": 2.0, "against_ZBL": "all stop the atoms closer together"}}, {"energy_eV": 100, "distance_Å": {"r²SCAN": 0.993, "LDA": 0.986, "PBE0": 0.993, "ωB97M-V": 0.993, "Hartree–Fock": 1.005, "MP2": 0.988, "CCSD(T)": 0.993, "ZBL": 1.103, "Kr–C": 1.088, "Molière": 1.164}, "formulas'_errors_in_%_of_r²SCAN's_distance": {"ZBL": 11.1, "Kr–C": 9.6, "Molière": 17.2}, "of_the_methods_but_Hartree–Fock": {"spread_in_%_of_r²SCAN's_distance": 0.7, "against_ZBL": "all stop the atoms closer together"}}, {"energy_eV": 300, "distance_Å": {"r²SCAN": 0.795, "LDA": 0.793, "PBE0": 0.795, "ωB97M-V": 0.795, "Hartree–Fock": 0.799, "MP2": 0.794, "CCSD(T)": 0.796, "ZBL": 0.839, "Kr–C": 0.832, "Molière": 0.903}, "formulas'_errors_in_%_of_r²SCAN's_distance": {"ZBL": 5.5, "Kr–C": 4.6, "Molière": 13.6}, "of_the_methods_but_Hartree–Fock": {"spread_in_%_of_r²SCAN's_distance": 0.4, "against_ZBL": "all stop the atoms closer together"}}, {"energy_eV": 1000, "distance_Å": {"r²SCAN": 0.592, "LDA": 0.59, "PBE0": 0.591, "ωB97M-V": 0.592, "Hartree–Fock": 0.593, "MP2": 0.592, "CCSD(T)": 0.592, "ZBL": 0.593, "Kr–C": 0.59, "Molière": 0.64}, "formulas'_errors_in_%_of_r²SCAN's_distance": {"ZBL": 0.2, "Kr–C": -0.3, "Molière": 8.2}, "of_the_methods_but_Hartree–Fock": {"spread_in_%_of_r²SCAN's_distance": 0.3, "against_ZBL": "all stop the atoms closer together"}}, {"energy_eV": 3000, "distance_Å": {"r²SCAN": 0.4087, "LDA": 0.4081, "PBE0": 0.4086, "ωB97M-V": 0.4087, "Hartree–Fock": 0.4092, "MP2": 0.4088, "CCSD(T)": 0.4089, "ZBL": 0.41, "Kr–C": 0.4087, "Molière": 0.4302}, "formulas'_errors_in_%_of_r²SCAN's_distance": {"ZBL": 0.3, "Kr–C": 0.0, "Molière": 5.3}, "of_the_methods_but_Hartree–Fock": {"spread_in_%_of_r²SCAN's_distance": 0.2, "against_ZBL": "all stop the atoms closer together"}}]}, "momentum_transfer_cross_section": {"about": "The classical scattering integral of 1 − cos θ over the impact area, at that energy in the centre-of-mass frame, by our own quadrature. A calculated curve counts only where it's positive, so the pair's attraction is left out. The nuclear stopping is the energy that the moving atom loses to one at rest, integrated over the impact area, and so is that area times half its loss in a head-on collision. It's for the elements' mean masses, and leaves out electronic stopping.", "values": [{"energy_eV": 100, "area_Å²": {"r²SCAN": 3.54, "LDA": 3.48, "PBE0": 3.54, "ωB97M-V": 3.54, "MP2": 3.5, "CCSD(T)": 3.54, "ZBL": 4.49, "Kr–C": 4.35, "Molière": 4.9}, "formulas'_errors_in_%_of_r²SCAN's_area": {"ZBL": 27.0, "Kr–C": 22.9, "Molière": 38.5}, "nuclear_stopping": {"V on Ru": {"energy_in_the_laboratory_eV": 150, "eV_Å²": {"r²SCAN": 237.0, "ZBL": 301.0}}, "Ru on V": {"energy_in_the_laboratory_eV": 298, "eV_Å²": {"r²SCAN": 470.0, "ZBL": 597.0}}}}, {"energy_eV": 300, "area_Å²": {"r²SCAN": 2.33, "LDA": 2.31, "PBE0": 2.33, "ωB97M-V": 2.33, "MP2": 2.33, "CCSD(T)": 2.33, "ZBL": 2.67, "Kr–C": 2.62, "Molière": 3.06}, "formulas'_errors_in_%_of_r²SCAN's_area": {"ZBL": 14.6, "Kr–C": 12.6, "Molière": 31.4}, "nuclear_stopping": {"V on Ru": {"energy_in_the_laboratory_eV": 451, "eV_Å²": {"r²SCAN": 469.0, "ZBL": 537.0}}, "Ru on V": {"energy_in_the_laboratory_eV": 895, "eV_Å²": {"r²SCAN": 930.0, "ZBL": 1070.0}}}}, {"energy_eV": 1000, "area_Å²": {"r²SCAN": 1.35, "LDA": 1.34, "PBE0": 1.34, "ωB97M-V": 1.34, "MP2": 1.35, "CCSD(T)": 1.35, "ZBL": 1.39, "Kr–C": 1.37, "Molière": 1.63}, "formulas'_errors_in_%_of_r²SCAN's_area": {"ZBL": 3.3, "Kr–C": 2.0, "Molière": 21.1}, "nuclear_stopping": {"V on Ru": {"energy_in_the_laboratory_eV": 1504, "eV_Å²": {"r²SCAN": 902.0, "ZBL": 931.0}}, "Ru on V": {"energy_in_the_laboratory_eV": 2984, "eV_Å²": {"r²SCAN": 1790.0, "ZBL": 1850.0}}}}, {"energy_eV": 3000, "area_Å²": {"r²SCAN": 0.697, "LDA": 0.694, "PBE0": 0.696, "ωB97M-V": 0.697, "MP2": 0.698, "CCSD(T)": 0.697, "ZBL": 0.696, "Kr–C": 0.691, "Molière": 0.793}, "formulas'_errors_in_%_of_r²SCAN's_area": {"ZBL": -0.2, "Kr–C": -0.8, "Molière": 13.9}, "nuclear_stopping": {"V on Ru": {"energy_in_the_laboratory_eV": 4512, "eV_Å²": {"r²SCAN": 1400.0, "ZBL": 1400.0}}, "Ru on V": {"energy_in_the_laboratory_eV": 8952, "eV_Å²": {"r²SCAN": 2780.0, "ZBL": 2770.0}}}}]}, "electronic_states": {"about": "In r²SCAN. The screening is the energy as a share of the bare nuclei's repulsion. The spin is the excess of electrons with one spin over those with the other, or 2S. Where S² is well over S(S + 1), the determinant mixes several spin states, and its spin needn't be the true ground state's. Other methods' spins are given where their lowest configuration's differs. A dipole is positive if the second atom's end is. The next configuration's energy is over the lowest's, and is given only where one that was run lies within 1 eV. It has to differ in its numbers of σ, π, δ or φ electrons, or of doubly filled orbitals.", "values": [{"distance_Å": 0.25, "screening": 0.178, "electrons": "27 σ, 28 π, 12 δ", "spin": 1, "S²": 0.76, "highest_filled_level_eV": -4.33, "dipole_D": 1.05, "starts_tried": 5}, {"distance_Å": 0.3, "screening": 0.141, "electrons": "28 σ, 27 π, 12 δ", "spin": 1, "S²": 0.77, "highest_filled_level_eV": -6.5, "dipole_D": 1.31, "next_configuration_eV": 0.09, "starts_tried": 7}, {"distance_Å": 0.35, "screening": 0.11, "electrons": "27 σ, 28 π, 12 δ", "spin": 1, "S²": 0.75, "highest_filled_level_eV": -6.41, "dipole_D": 0.37, "starts_tried": 8}, {"distance_Å": 0.4, "screening": 0.0874, "electrons": "27 σ, 28 π, 12 δ", "spin": 1, "S²": 0.76, "highest_filled_level_eV": -4.88, "dipole_D": -1.32, "next_configuration_eV": 0.5, "starts_tried": 14}, {"distance_Å": 0.45, "screening": 0.0706, "electrons": "28 σ, 28 π, 11 δ", "spin": 1, "S²": 0.76, "highest_filled_level_eV": -3.36, "dipole_D": -3.19, "starts_tried": 18}, {"distance_Å": 0.5, "screening": 0.0576, "electrons": "29 σ, 28 π, 10 δ", "spin": 3, "S²": 3.75, "highest_filled_level_eV": -2.98, "dipole_D": 1.69, "next_configuration_eV": 0.07, "starts_tried": 23}, {"distance_Å": 0.6, "screening": 0.0392, "electrons": "28 σ, 30 π, 9 δ", "spin": 3, "S²": 3.76, "highest_filled_level_eV": -3.17, "dipole_D": -1.36, "next_configuration_eV": 0.19, "starts_tried": 36}, {"distance_Å": 0.7, "screening": 0.0253, "electrons": "30 σ, 29 π, 8 δ", "spin": 1, "S²": 0.77, "highest_filled_level_eV": -2.9, "dipole_D": -2.04, "next_configuration_eV": 0.69, "starts_tried": 16}, {"distance_Å": 0.8, "screening": 0.016, "electrons": "30 σ, 29 π, 8 δ", "spin": 1, "S²": 0.77, "highest_filled_level_eV": -2.92, "dipole_D": -1.87, "next_configuration_eV": 0.61, "starts_tried": 15}, {"distance_Å": 0.9, "screening": 0.0103, "electrons": "30 σ, 29 π, 8 δ", "spin": 1, "S²": 0.78, "highest_filled_level_eV": -3.09, "dipole_D": -2.09, "next_configuration_eV": 0.59, "starts_tried": 14}, {"distance_Å": 1.0, "screening": 0.00659, "electrons": "30 σ, 29 π, 8 δ", "spin": 1, "S²": 0.78, "highest_filled_level_eV": -3.24, "dipole_D": -2.22, "next_configuration_eV": 0.49, "starts_tried": 14}, {"distance_Å": 1.1, "screening": 0.00414, "electrons": "30 σ, 29 π, 8 δ", "spin": 1, "S²": 0.8, "highest_filled_level_eV": -3.3, "dipole_D": -2.04, "next_configuration_eV": 0.31, "starts_tried": 19}, {"distance_Å": 1.2, "screening": 0.00248, "electrons": "30 σ, 29 π, 8 δ", "spin": 1, "S²": 0.83, "highest_filled_level_eV": -3.27, "dipole_D": -1.61, "next_configuration_eV": 0.0, "starts_tried": 36}, {"distance_Å": 1.3, "screening": 0.00133, "electrons": "30 σ, 28 π, 9 δ", "spin": 1, "S²": 0.77, "highest_filled_level_eV": -2.94, "dipole_D": -1.4, "next_configuration_eV": 0.29, "starts_tried": 38}, {"distance_Å": 1.4, "screening": 0.000559, "electrons": "30 σ, 28 π, 9 δ", "spin": 1, "S²": 0.95, "highest_filled_level_eV": -2.56, "dipole_D": -1.2, "next_configuration_eV": 0.57, "starts_tried": 33}, {"distance_Å": 1.5, "screening": 6.46e-05, "electrons": "30 σ, 28 π, 9 δ", "spin": 1, "S²": 0.91, "highest_filled_level_eV": -2.95, "dipole_D": -1.03, "next_configuration_eV": 0.84, "starts_tried": 24}, {"distance_Å": 1.6, "screening": -0.000231, "electrons": "30 σ, 28 π, 9 δ", "spin": 1, "S²": 0.87, "highest_filled_level_eV": -3.24, "dipole_D": -0.92, "starts_tried": 26}, {"distance_Å": 1.8, "screening": -0.000462, "electrons": "30 σ, 28 π, 9 δ", "spin": 1, "S²": 1.08, "highest_filled_level_eV": -3.56, "dipole_D": -1.02, "starts_tried": 29}]}, "convergence_with_the_basis": [{"distance_Å": 0.4, "r²SCAN_eV": {"double_zeta": 3218.6, "triple_zeta": 3184.3, "quadruple_zeta": 3180.5}, "triple_over_quadruple_in_%": 0.1}, {"distance_Å": 0.8, "r²SCAN_eV": {"double_zeta": 298.4, "triple_zeta": 292.3, "quadruple_zeta": 291.4}, "triple_over_quadruple_in_%": 0.3}, {"distance_Å": 1.2, "r²SCAN_eV": {"double_zeta": 30.98, "triple_zeta": 30.13, "quadruple_zeta": 29.96}, "triple_over_quadruple_in_%": 0.5}, {"distance_Å": 1.4, "r²SCAN_eV": {"double_zeta": 6.075, "triple_zeta": 5.816, "quadruple_zeta": 5.79}, "triple_over_quadruple_in_%": 0.5}], "against_VASP": {"about": "How close VASP's PAW files can come. These are other runs than those above: r²SCAN without spin and with Fermi smearing of 0.3 eV, for the pair and its atoms, so that both codes treat spin and occupations alike. The values are free energies. VASP had its PBE-made files, a cubic box of 11 Å and the stated cutoff. Its error is against PySCF with all electrons, and includes those of its frozen cores, its overlapping spheres, its cutoff and its box, and that of PySCF's basis. The box's reached 3.5% in tests with Cs, at 3 eV. VASP's error is given as a percentage only where the all-electron repulsion is over 3 eV. A null is a run that didn't converge or finish, as VASP's may not where its spheres overlap far.", "values": [{"distance_Å": 0.9, "all_electrons_eV": 162.4, "VASP_eV": {"V and Ru at 400 eV": 33.38, "V_pv and Ru_pv at 400 eV": 192.0, "V_sv_GW and Ru_sv_GW at 900 eV": 216.6}, "error_in_%": {"V and Ru at 400 eV": -79.4, "V_pv and Ru_pv at 400 eV": 18.2, "V_sv_GW and Ru_sv_GW at 900 eV": 33.4}}, {"distance_Å": 1.0, "all_electrons_eV": 91.99, "VASP_eV": {"V and Ru at 400 eV": 13.17, "V_pv and Ru_pv at 400 eV": 111.1, "V_sv_GW and Ru_sv_GW at 900 eV": 116.7}, "error_in_%": {"V and Ru at 400 eV": -85.7, "V_pv and Ru_pv at 400 eV": 20.8, "V_sv_GW and Ru_sv_GW at 900 eV": 26.8}}, {"distance_Å": 1.1, "all_electrons_eV": 50.72, "VASP_eV": {"V and Ru at 400 eV": 2.063, "V_pv and Ru_pv at 400 eV": 62.6, "V_sv_GW and Ru_sv_GW at 900 eV": 60.33}, "error_in_%": {"V and Ru at 400 eV": -95.9, "V_pv and Ru_pv at 400 eV": 23.4, "V_sv_GW and Ru_sv_GW at 900 eV": 18.9}}, {"distance_Å": 1.2, "all_electrons_eV": 25.77, "VASP_eV": {"V and Ru at 400 eV": -3.56, "V_pv and Ru_pv at 400 eV": 33.78, "V_sv_GW and Ru_sv_GW at 900 eV": 29.39}, "error_in_%": {"V and Ru at 400 eV": -113.8, "V_pv and Ru_pv at 400 eV": 31.1, "V_sv_GW and Ru_sv_GW at 900 eV": 14.1}}, {"distance_Å": 1.3, "all_electrons_eV": 10.64, "VASP_eV": {"V and Ru at 400 eV": -6.161, "V_pv and Ru_pv at 400 eV": 16.47, "V_sv_GW and Ru_sv_GW at 900 eV": 12.0}, "error_in_%": {"V and Ru at 400 eV": -157.9, "V_pv and Ru_pv at 400 eV": 54.7, "V_sv_GW and Ru_sv_GW at 900 eV": 12.7}}, {"distance_Å": 1.4, "all_electrons_eV": 1.703, "VASP_eV": {"V and Ru at 400 eV": -7.231, "V_pv and Ru_pv at 400 eV": 5.889, "V_sv_GW and Ru_sv_GW at 900 eV": 2.159}}, {"distance_Å": 1.5, "all_electrons_eV": -3.339, "VASP_eV": {"V and Ru at 400 eV": -7.668, "V_pv and Ru_pv at 400 eV": -0.448, "V_sv_GW and Ru_sv_GW at 900 eV": -3.205}}, {"distance_Å": 1.6, "all_electrons_eV": -5.973, "VASP_eV": {"V and Ru at 400 eV": -7.916, "V_pv and Ru_pv at 400 eV": -4.121, "V_sv_GW and Ru_sv_GW at 900 eV": -5.93}}, {"distance_Å": 1.8, "all_electrons_eV": -7.476, "VASP_eV": {"V and Ru at 400 eV": -7.888, "V_pv and Ru_pv at 400 eV": -6.907, "V_sv_GW and Ru_sv_GW at 900 eV": -7.462}}, {"distance_Å": 2.0, "all_electrons_eV": -6.868, "VASP_eV": {"V and Ru at 400 eV": -7.04, "V_pv and Ru_pv at 400 eV": -6.739, "V_sv_GW and Ru_sv_GW at 900 eV": -6.862}}, {"distance_Å": 2.2, "all_electrons_eV": -5.705, "VASP_eV": {"V and Ru at 400 eV": -5.801, "V_pv and Ru_pv at 400 eV": -5.673, "V_sv_GW and Ru_sv_GW at 900 eV": -5.701}}]}, "notes_on_the_results": {"doubts": ["CCSD(T) isn't given at 1.5 Å, where its two bases seem to have ended in unlike determinants.", "At 1.4, 1.6, 1.8 Å a coupled-cluster amplitude is over 0.25, so one determinant describes the pair poorly, and MP2 and CCSD(T) are less sure there.", "At 1.2, 1.3, 1.4, 1.6 Å MP2 is over 1.5 eV and over 10% from CCSD(T), so its second order isn't enough there."]}, "run_times": ["a free atom's levels in PySCF, in r²SCAN and then Hartree–Fock, to choose its frozen core, 2 runs (1 atoms): 5 to 31 s each on 16 vCPUs (AMD EPYC).", "all-electron runs of a free atom in PySCF: a search of its configurations in r²SCAN, and then LDA, PBE0, ωB97M-V, Hartree–Fock, MP2 and CCSD(T), 2 runs (1 atoms): 129 to 179 s each on 16 vCPUs (AMD EPYC).", "all-electron runs of the pair at each distance in PySCF: a search of its configurations in r²SCAN, and then LDA, PBE0, ωB97M-V, Hartree–Fock, MP2 and CCSD(T) (2 atoms): 8,406 s on 32 vCPUs (AMD EPYC).", "a search of the pair's configurations, in all-electron Hartree–Fock in PySCF (2 atoms): 2,357 s on 16 vCPUs (AMD EPYC).", "all-electron runs of a free atom in PySCF, from each high-spin filling of its s and d orbitals: r²SCAN, LDA, PBE0, ωB97M-V, Hartree–Fock, MP2 and CCSD(T), 2 runs (1 atoms): 87 to 512 s each on 16 vCPUs (AMD EPYC, Intel Xeon).", "all-electron r²SCAN single points without spin in PySCF, of the pair and its atoms (2 atoms): 320 s on 16 vCPUs (AMD EPYC)."]}